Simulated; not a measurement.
{"formula": "In2HfF6", "space_group": "P-3m1", "property": "effective masses", "method": {"name": "r²SCAN without spin–orbit coupling or phonons, as the bare bands' conductivity masses, averaged over each edge's carriers at 300 K", "program": "The DFT code and BoltzTraP2 26.3.1", "known_error": "In our tests against HSE06 with spin–orbit coupling, r²SCAN's mean masses were 8% off for the electrons of 12 semiconductors and 13% off for the holes of nine, which were mostly too light."}, "notes": ["A carrier's mass is the harmonic mean over directions.", "The distance to the next band is the least at one k-point, among the states within 0.1 eV of the edge.", "The remaining notes are on the crystal's structure and ground state.", "The gap of a halide in r²SCAN is typically 25 to 35% too narrow, by our tests."], "caution": "The crystal's structure or ground state is in some doubt; see the notes after the results.", "values": {"electron_mass_mₑ": 0.66, "electron_masses_by_direction_mₑ": {"in the ab plane": 0.52, "along c": 1.5}, "electron_density_of_states_mass_mₑ": 1.1, "effective_density_of_conduction_states_at_300_K_per_cm3": 3e+19, "conduction_bottom_at": "K", "distance_to_the_next_conduction_band_eV": 2.23, "hole_mass_mₑ": 0.34, "hole_masses_by_direction_mₑ": {"in the ab plane": 0.24, "along c": 2.8}, "hole_density_of_states_mass_mₑ": 0.51, "effective_density_of_valence_states_at_300_K_per_cm3": 9.2e+18, "valence_top_at": "Γ", "distance_to_the_next_valence_band_eV": "over 3"}, "structure": {"cell": {"a": 5.778, "c": 6.576}, "sites": [["In", "2d", "1/3", "2/3", 0.5873], ["Hf", "1a", 0, 0, 0], ["F", "6i", 0.1625, 0.8375, 0.8223]], "relaxed_in": "r²SCAN", "starting_structure": "a calculated one from the Open Quantum Materials Database"}, "ground_state": {"method": "r²SCAN", "program": "dft", "energy_above_hull_meV_per_atom": 27, "magnetic_order": "none"}, "notes_on_the_results": {"notes": ["Holes, whose edge lies at Γ: 0.24 mₑ in the ab plane and 2.84 along c, with a harmonic mean of 0.34. Their density-of-states mass, with all bands and valleys, is 0.51 mₑ. At the edge's own wavevector, the next band lies 3.77 eV lower. Among the states within 0.1 eV of the edge, that vertical distance falls to about 3.34 eV.", "The remaining notes are on the crystal's structure and ground state.", "The crystal's relaxation moved far from the starting structure."]}, "run_times": {"this_property": ["r²SCAN single point with band energies, 2 runs (9 atoms, 4×4×4 k-mesh): 8 s (bands at 15 k-points) and 9 s (bands at 42 k-points) on 4 vCPUs (AMD EPYC).", "r²SCAN single point with band energies, 4 runs (9 atoms, 4×4×4 k-mesh): from 6 s (bands at 157 k-points) to 10 s (bands at 320 k-points) on 16 vCPUs (AMD EPYC), summing to 34 s.", "BoltzTraP2, band interpolation and Boltzmann transport (9 atoms, 2 bands, 321 irreducible k-points): 18 s on 4 vCPUs (AMD EPYC).", "Together these used 11 vCPU-minutes."]}}